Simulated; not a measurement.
{"formula": "Y4Ru3In", "space_group": "P4/mmm", "property": "Bader charges", "method": {"name": "r²SCAN, with Bader's analysis of the density", "program": "our DFT code", "known_error": "In our tests on over 100 crystals, our DFT code's and VASP's mean charges of an element differed by 0.01 e in the median, and by about 0.3 e at most, in perchlorates, where our DFT code's match a calculation with all the electrons."}, "notes": ["Sites are numbered by element in the order of the structure's list, and are given only where an element's atoms differ by 0.05 e or more.", "A Bader charge is not an oxidation state: in a salt it's usually smaller, and in an alloy it also counts how the atoms share the space.", "Our own script averages the atoms' charges, and gives any maximum of the density on a bond between two like atoms of a non-metal or metalloid to those atoms.", "Electrons between the atoms, as in an electride, count as an atom's unless the density has a maximum there."], "structure": {"cell": {"a": 4.88, "c": 7.117}, "sites": [["Y", "4i", 0, 0.5, 0.2329], ["Ru", "1a", 0, 0, 0], ["Ru", "1b", 0, 0, 0.5], ["Ru", "1c", 0.5, 0.5, 0], ["In", "1d", 0.5, 0.5, 0.5]], "relaxed_in": "r²SCAN", "starting_structure": "a calculated one from the Alexandria database"}, "values": {"mean_charges_e": {"Y": 1.52, "Ru": -1.69, "In": -1.0}, "charges_of_unlike_sites_e": {"Ru1": -1.66, "Ru2": -1.63, "Ru3": -1.78}, "mean_basin_volumes_Å3": {"Y": 15.1, "Ru": 27.2, "In": 27.4}}, "ground_state": {"method": "r²SCAN", "program": "our DFT code", "energy_above_hull_meV_per_atom": 55, "magnetic_order": "none"}, "run_times": {"this_property": ["Our DFT code, r²SCAN single point with Bader charges (8 atoms, 490 k-points): 19 s on 4 vCPUs (AMD EPYC)."]}}